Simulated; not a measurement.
{"formula": "Cs2ZnGe3Te8", "space_group": "P2_12_12_1", "property": "relaxed structure and ground state", "method": {"name": "r²SCANh", "program": "dft", "in_general": "The crystal is relaxed with density functional theory in a plane-wave PAW code, using r²SCANh, a hybrid of r²SCAN with a tenth of exact exchange, with spin. DFT starts from a learned potential's guess (PET-MAD or PET-OMat) where that lies near the starting structure, and from the starting structure too where the guess goes far. A few collinear magnetic orders are tried wherever a moment survives, and the relaxation keeps the starting symmetry unless such an order lowers it. All this is at 0 K, for perfectly ordered crystals, without zero-point energy, spin–orbit coupling, a Hubbard U or long-range dispersion forces. Here r²SCAN relaxes each crystal first and searches its magnetic orders. r²SCANh then relaxes it again on a coarser k-mesh, and its energy is corrected to the usual mesh by the change that r²SCAN shows between the two. That leaves an error of about 2 meV per atom in an insulator, and up to 20 in a metal. Where both functionals give a crystal no moments and a gap of over 0.15 eV, and r²SCAN shows that the coarser mesh displaces its structure, that is corrected in the same way.", "caveats": ["Spin–orbit coupling, which is left out, may narrow this gap. In our tests on 257 tellurides, pooled over methods from PBE and r²SCAN to hybrids and G₀W₀, it took 0.2 eV off the gap in the median, and up to 0.6."]}, "values": {"volume_Å3_per_atom": 38.26, "density_g_per_cm3": 4.87, "formation_energy_eV_per_atom": -0.531, "band_gap_eV": 1.31, "least_direct_gap_eV": 1.31, "magnetic_order": "none"}, "structure": {"cell": {"a": 8.245, "b": 13.687, "c": 18.987}, "sites": [["Cs", "4a", 0.2467, 0.1175, 0.4484], ["Cs", "4a", 0.2498, 0.8076, 0.3508], ["Zn", "4a", 0.0113, 0.0011, 0.1534], ["Ge", "4a", 0.0057, 0.5147, 0.8471], ["Ge", "4a", 0.2361, 0.5616, 0.5192], ["Ge", "4a", 0.2388, 0.5574, 0.1772], ["Te", "4a", 0.0054, 0.8937, 0.5451], ["Te", "4a", 0.0078, 0.8942, 0.7609], ["Te", "4a", 0.0187, 0.119, 0.2652], ["Te", "4a", 0.0244, 0.1169, 0.0403], ["Te", "4a", 0.2389, 0.3748, 0.5483], ["Te", "4a", 0.239, 0.3786, 0.3435], ["Te", "4a", 0.243, 0.127, 0.6532], ["Te", "4a", 0.2419, 0.3706, 0.1479]], "relaxed_in": "r²SCANh", "starting_structure": "a measured one from the Crystallography Open Database", "before_relaxation": {"space_group": "P2_12_12_1", "cell": {"a": 8.134, "b": 13.114, "c": 18.826}, "sites": [["Cs", "4a", 0.2474, 0.1158, 0.4498], ["Cs", "4a", 0.2467, 0.8198, 0.3487], ["Zn", "4a", 0.0118, 0.0002, 0.1543], ["Ge", "4a", 0.004, 0.5141, 0.847], ["Ge", "4a", 0.2366, 0.57, 0.517], ["Ge", "4a", 0.2428, 0.5558, 0.1761], ["Te", "4a", 0.0087, 0.8841, 0.5472], ["Te", "4a", 0.0134, 0.8905, 0.7621], ["Te", "4a", 0.0201, 0.1203, 0.268], ["Te", "4a", 0.0296, 0.1245, 0.0426], ["Te", "4a", 0.2394, 0.3754, 0.5457], ["Te", "4a", 0.2402, 0.3736, 0.3427], ["Te", "4a", 0.2434, 0.1342, 0.6518], ["Te", "4a", 0.2457, 0.3614, 0.1473]]}}, "measured": ["Measured at an unlisted temperature: a = 8.134 Å, b = 13.114 Å and c = 18.826 Å (Morris et al., Chemistry of Materials, 2013; COD 4001808). The relaxed volume is 6.7% larger. In the measured cell, the relaxed fractional coordinates put every atom within 0.17 Å of its measured place. One Cs atom's nearest Cs in the measured crystal lies at 4.32 Å, and in the relaxed one those two lie 4.63 Å apart. Either the calculation or the measurement may be at fault, since published coordinates are often much less sure than the cell."], "notes_on_the_results": {"notes": ["Relaxed Cs₂ZnGe₃Te₈: space group P2_12_12_1, 56 atoms in the primitive cell, 38.26 Å³ per atom, 4.87 g/cm³", "Neighbours: Cs1 has 9 Te at 3.89 to 4.19 Å. Cs2 has 9 Te at 3.86 to 4.37 Å [2 more Te at 4.86 to 4.94 Å]. Zn has 4 Te (1 at 2.66, 2 at 2.67 and 1 at 2.68 Å) [ZnTe₄ tetrahedron, angles 100 to 115°]. Ge1, Ge2 and Ge3 have 4 Te at 2.53 to 2.63 Å [GeTe₄ tetrahedron, angles 98 to 116°]. Te1 and Te5 have 2 Ge at 2.61 to 2.63 Å (82 to 101° apart) and 3 Cs at 3.99 to 4.37 Å. Te2 and Te8 have 2 Ge at 2.60 to 2.63 Å (82 to 99° apart) and 2 Cs at 4.08 to 4.28 Å. Te3 and Te7 have 1 Ge at 2.53 to 2.56 Å, 1 Zn at 2.67 to 2.68 Å (Ge–Te–Zn 97 to 102°) and 2 Cs at 3.86 to 4.05 Å. Te4 has 1 Ge at 2.54 Å, 1 Zn at 2.67 Å (Ge–Te–Zn 98°) and 3 Cs (1 at 4.02, 1 at 4.11 and 1 at 4.18 Å). Te6 has 1 Ge at 2.56 Å, 1 Zn at 2.66 Å (Ge–Te–Zn 106°) and 1 Cs at 4.09 Å. The shortest Ge–Ge distance is 3.42 Å and Zn–Ge 3.90 Å.", "Formation energy: −0.531 eV per atom, from bcc Cs (space group Im-3m), hcp Zn (space group P6_3/mmc), Ge (space group Fd-3m) and trigonal Te (space group P3_121).", "Magnetism: no moments.", "r²SCAN had relaxed the crystal to 38.28 Å³ per atom.", "Band gap (r²SCANh): 1.31 eV, direct, at a point near k = (0, 0.17, 0). Spin–orbit coupling, which is left out, may narrow this gap. In our tests on 257 tellurides, pooled over methods from PBE and r²SCAN to hybrids and G₀W₀, it took 0.2 eV off the gap in the median, and up to 0.6. On this structure r²SCAN's gap is 0.83 eV, and direct. Here k is in the reciprocal axes of the conventional cell."]}, "run_times": {"this_calculation": ["The learned potential PET-MAD, first guess at the structure, which DFT may not use (56 atoms): 23 s on 4 vCPUs (AMD EPYC).", "r²SCAN single point, 4 runs (56 atoms): from 74 s (32 k-points) to 2.1 min (6 k-points, spin-polarised) on 16 vCPUs, summing to 6.2 min.", "r²SCAN single point, 2 runs (56 atoms, 2 k-points): 38 to 42 s each on 4 vCPUs (AMD EPYC).", "r²SCAN relaxation, 4 runs (56 atoms): from 35 s (2 k-points, 11 steps) to 8.7 min (12 k-points, 10 steps) on 16 vCPUs, summing to 15 min.", "r²SCANh relaxation (56 atoms, 2 k-points, 8 steps): 2.8 min on 32 vCPUs (AMD EPYC).", "r²SCANh single point, 2 runs (56 atoms): 46 s (2 k-points) and 76 s (4 k-points) on 32 vCPUs (AMD EPYC).", "r²SCAN single point with band energies, 2 runs (56 atoms, 12 k-points): 2.5 min (bands at 39 k-points) and 3.4 min (bands at 11 k-points) on 16 vCPUs.", "r²SCANh single point with band energies (56 atoms, 4 k-points, bands at 3 k-points): 4.7 min on 32 vCPUs (AMD EPYC).", "Together these used 12 vCPU-hours."]}}